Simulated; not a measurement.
{"formula": "Fe3Rh", "space_group": "P4/mmm", "property": "magnetic ground state among collinear orders", "method": {"name": "r²SCAN", "program": "dft", "known_error": "On metals of V to Ni other than oxides and halides in our tests, it told rightly whether a magnet has a net moment or is an antiferromagnet in 82 of 96, made strong magnets' net moments 14% too large on average, and gave moments to 13 of 22 that have no magnetic order. Its competing phases and elements may have used any of our builds. Put on one zero, their energies agreed within 0.13 meV per atom in nine of ten, but about one magnetic run in fifty ended in another state."}, "notes": ["The moments are spins alone, and a site's is that within a sphere whose radius is about 0.4 of its atom's shortest bond.", "A label such as Fe1 counts that element's sites, in the structure's order.", "Moments that are too large can reverse the polarisation's sign, as they do in iron.", "In our tests r²SCAN made most magnetic metals' net moments too large, a few by over half. A weak moment can be several times too large, and even a large one may not be real."], "caution": "Some of these results are doubtful; see the notes after them.", "values": {"magnetic_order": "ferromagnetic", "kind_of_order_is_decided_in_this_method": true, "net_moment_μB_per_formula_unit": 9.63, "magnetisation_T": 2.23, "site_moments_μB": {"Fe1": 2.81, "Fe2": 3.15, "Rh": 0.97}, "spin_polarisation_at_fermi_level_percent": -39, "list_of_orders": [{"order": "parallel spins", "energy_meV_per_magnetic_atom": 0}, {"order": "spins opposed in none of the Fe1–Fe2 pairs at 2.50 Å, none of the Fe2–Fe2 pairs at 2.83 Å and all at 3.06 Å", "energy_meV_per_magnetic_atom": 101}, {"order": "spins opposed in half of the Fe1–Fe2 pairs at 2.50 Å, all of the Fe2–Fe2 pairs at 2.83 Å and none at 3.06 Å", "energy_meV_per_magnetic_atom": 288}, {"order": "spins opposed in all of the Fe1–Fe2 pairs at 2.50 Å, none of the Fe2–Fe2 pairs at 2.83 Å and all at 3.06 Å", "energy_meV_per_magnetic_atom": 555}]}, "measured": ["Measured on Fe0.75Rh0.25 (alloy): saturation moment per atom 2.39 μB (0 K)."], "structure": {"cell": {"a": 2.921, "c": 5.891}, "sites": [["Fe", "1a", 0, 0, 0], ["Fe", "2h", 0.5, 0.5, 0.2404], ["Rh", "1b", 0, 0, 0.5]], "relaxed_in": "r²SCAN", "starting_structure": "a calculated one from the Alexandria database"}, "ground_state": {"method": "r²SCAN", "program": "dft", "energy_above_hull_meV_per_atom": 0}, "notes_on_the_results": {"notes": ["By their coarse meshes of k-points, the list's energies can be several meV off.", "The polarisation is averaged over about 0.1 eV, and is negative since it favours the minority spin.", "This is the lowest state found from 16 collinear starts. The list's distances and energies, per Fe, are from rougher runs with fewer k-points, on the structure relaxed from parallel spins. With the two compared states relaxed and with the full k-points, the best other state lies 99 meV per Fe higher. The list leaves out further states, from +304 up.", "The ground state leaves out spin–orbit coupling, which is strong on Rh, and can change or remove the moments, and with them the order and any gap."]}}